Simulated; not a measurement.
{"formula": "HfZr14Ti", "space_group": "Amm2", "property": "plasma frequency and Fermi velocity", "method": {"name": "r²SCAN", "program": "The DFT code and BoltzTraP2 26.3.1", "known_error": "In our tests on 28 metals, its plasma frequencies missed the measured ones by 13% in the median and were mostly too high, most of all in the magnets Fe and FeSn, at 1.7 and 2.6 times the measured."}, "notes": ["BoltzTraP2 interpolated the bands from 1748 irreducible k-points. The sums over the Fermi surface are at 300 K, without spin–orbit coupling. The plasma frequency is Drude's, unscreened. All electrons are taken to have one mean free path λ, which isn't calculated. Correlations that make electrons heavier are left out.", "These are the figures of the magnetic order that is given, and can change much with that order.", "The remaining notes are on the crystal's structure and ground state.", "r²SCAN can give a metal moments that are too large, or that the real one lacks, and can choose the wrong order."], "values": {"plasma_frequency_eV": 2.04, "rms_fermi_velocity_1e5_m_per_s": 1.81, "resistivity_times_mean_free_path_1e-16_ohm_m2": 23.7, "lowest_plasma_frequency_eV": 1.87, "highest_plasma_frequency_eV": 2.18, "resistivity_times_mean_free_path_along_best_axis_1e-16_ohm_m2": 19.3, "resistivity_times_mean_free_path_along_worst_axis_1e-16_ohm_m2": 30.8, "spin_polarisation_of_current_percent": -3}, "structure": {"cell": {"a": 9.8, "b": 7.643, "c": 9.815}, "sites": [["Hf", "2a", 0, 0, 0], ["Zr", "2b", 0.5, 0, 0.016], ["Zr", "2b", 0.5, 0, 0.5768], ["Zr", "4c", 0.2358, 0, 0.2284], ["Zr", "4c", 0.2617, 0, 0.7883], ["Zr", "4d", 0, 0.2136, 0.7253], ["Zr", "4e", 0.5, 0.2087, 0.2938], ["Zr", "8f", 0.2423, 0.2136, 0.5083], ["Ti", "2a", 0, 0, 0.444]], "relaxed_in": "r²SCAN", "starting_structure": "a calculated one from the Alexandria database"}, "ground_state": {"method": "r²SCAN", "program": "dft", "energy_above_hull_meV_per_atom": 73, "magnetic_order": "ferromagnetic"}, "notes_on_the_results": {"notes": ["The plasma frequency is 2.18 eV along b, 2.06 along c and 1.87 along a, with a root mean square of 2.04.", "The resistivity times λ is 19.3 × 10⁻¹⁶ Ω m² along b, 23.5 along c and 30.8 along a, with a harmonic mean of 23.7.", "The mean plasma frequency is 1.42 eV for the majority spin and 1.46 eV for the minority spin, which add in squares. In these sums the two spins have 0.57 and 0.55 states per eV and atom, with root-mean-square velocities of 1.76 and 1.85 × 10⁵ m/s. With one relaxation time, the current's spin polarisation is 3%, in favour of the minority spin."]}, "run_times": {"this_property": ["r²SCAN single point with band energies, 13 runs (16 atoms, 240 k-points, spin-polarised): from 40 s (bands at 42 k-points) to 4.2 min (bands at 320 k-points) on 16 vCPUs, summing to 35 min.", "BoltzTraP2, band interpolation and Boltzmann transport, 5 runs (16 atoms): from 5 s (30 bands, 42 irreducible k-points) to 26 s (31 bands, 1,748 irreducible k-points) on 4 vCPUs (Intel Xeon), summing to 51 s.", "Together these used 9.5 vCPU-hours."]}}